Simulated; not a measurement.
{"formula": "Na4BeAlSi4O12Cl", "space_group": "I-4", "property": "piezoelectric response", "method": {"name": "r²SCAN, from the Berry phases and stresses of strained cells, the Born charges and the vibrations at Γ, at 0 K", "program": "dft", "known_error": "In our tests of r²SCAN on three crystals like wurtzite, d₃₃ was 2 to 20% from the measured one, and a soft crystal's coefficients, or those whose electrons' and atoms' parts largely cancel, can be much further off."}, "notes": ["The coefficients are the independent ones of one domain, in Voigt's notation, with x along a and y in the plane of a and b. e is for a held strain, and d for a free crystal. Both change sign in the inverted crystal.", "The remaining notes are on the crystal's structure and ground state.", "The gap in r²SCAN is typically 20 to 30% too narrow, by our tests."], "caution": "The crystal's structure or ground state is in some doubt; see the notes after the results.", "structure": {"cell": {"a": 8.623, "c": 8.869}, "sites": [["Na", "8g", 0.1543, 0.3015, 0.0677], ["Be", "2a", 0, 0, 0], ["Al", "2b", 0, 0, 0.5], ["Si", "8g", 0.0141, 0.2464, 0.7541], ["O", "8g", 0.0385, 0.8474, 0.8992], ["O", "8g", 0.0783, 0.1476, 0.6125], ["O", "8g", 0.1329, 0.6508, 0.6909], ["Cl", "2c", 0, 0.5, 0.25]], "relaxed_in": "r²SCAN", "starting_structure": "a measured one from the Crystallography Open Database"}, "values": {"largest_longitudinal_e_C_per_m2": 0.22, "largest_longitudinal_d_pC_per_N": 2.7, "largest_shear_d_pC_per_N": 5.7, "size_of_hydrostatic_d_pC_per_N": 0.0, "largest_longitudinal_g_mV_m_per_N": 62.1, "largest_thickness_coupling_k2_percent": 1.0, "largest_shear_thickness_coupling_k2_percent": 2.2, "largest_clamped_film_e31f_C_per_m2": 0.21, "largest_harvesting_figure_GPa": 1.1, "e_C_per_m2": {"e14": 0.18, "e15": -0.06, "e31": -0.12, "e36": 0.17}, "d_pC_per_N": {"d14": 4.0, "d15": -1.3, "d31": -1.9, "d36": 4.4}, "elastic_constants_GPa": {"C11": 97.8, "C12": 39.2, "C13": 44.6, "C33": 105, "C44": 44.1, "C66": 37.9, "C16": -2.2}}, "ground_state": {"method": "r²SCAN", "program": "dft", "energy_above_hull_meV_per_atom": 0, "magnetic_order": "none"}, "notes_on_the_results": {"notes": ["The longitudinal e is largest in size along (x, y, z) = (0.44, 0.68, 0.58), at +0.22 C/m². Of that, −0.13 comes from the electrons with the atoms held, and +0.35 from the atoms' shifts.", "A plate's most nearly longitudinal thickness vibration has a coupling k² of up to 1.0%, with the plate's normal along (x, y, z) = (0.45, 0.70, 0.56). Along it, the static permittivity with the cell held is 4.8, and the stiffness against stretching is 118 GPa. A shear thickness vibration's k² is up to 2.2%, with the normal along (x, y, z) = (−0.17, 0.69, 0.70). Its motion is along (x, y, z) = (0.98, 0.20, 0.05), with an e of 0.20 C/m² in size and a stiffness at zero field of 41.0 GPa. The static permittivity along that normal is 4.7.", "In a film that its substrate holds in the plane, the transverse coefficient e₃₁,f, which is the charge on its faces for a stretch in the plane, is up to 0.21 C/m² in size, with the film's normal along c. With that normal, e₃₁,f is −0.21 C/m² for a stretch along (x, y, z) = (0.88, −0.47, 0.00), against +0.21 for one across that. Of the −0.21, +0.09 comes from the electrons with the atoms held, and −0.30 from the atoms' shifts, to which the vibration at 1038 cm⁻¹ (62% O and 38% Si, by kinetic energy) gives −0.16. The harvesting figure e₃₁,f²/ε is up to 1.1 GPa, with the normal along c, where the film's relative permittivity is 4.7.", "In size, the largest longitudinal d is 2.7 pC/N, along (x, y, z) = (0.43, 0.70, 0.58). The largest voltage coefficient g of a plate with electrodes on its faces, which is d over the free crystal's permittivity, both along its normal, is 62.1 mV m/N, along (x, y, z) = (0.42, 0.70, 0.58). The largest shear coefficient of any cut is 5.7 pC/N in size, with the field along c, and the shear in the plane normal to the field. The crystal isn't polar, so an equal pressure on all sides gives no polarisation.", "The remaining notes are on the crystal's structure and ground state.", "Learned potentials relaxed some other structures of this formula and put them higher, and DFT didn't calculate them, so one may still be lower."]}, "run_times": {"this_property": ["r²SCAN DFPT Γ-point phonons, permittivity and Born charges with their ground state (23 atoms, 3×3×3 k-mesh, further k-points of its own for the field's response): 35 s on 16 vCPUs (AMD EPYC).", "r²SCAN single point with Berry-phase polarisation, 3 runs (23 atoms, 4×4×4 k-mesh): 13 to 33 s each on 4 vCPUs (AMD EPYC), summing to 78 s.", "r²SCAN single point with Berry-phase polarisation, 2 runs (23 atoms, 4×4×4 k-mesh): 13 to 14 s each on 16 vCPUs (AMD EPYC).", "Together these used 22 vCPU-minutes."]}}